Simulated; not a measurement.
{"formula": "La4GeSiSe2", "space_group": "Imma", "property": "Bader charges", "method": {"name": "r²SCAN+rVV10, with Bader's analysis of the density", "program": "our DFT code", "known_error": "In our tests on over 100 crystals, our DFT code's and VASP's mean charges of an element differed by 0.01 e in the median, and by about 0.3 e at most, in perchlorates, where our DFT code's match a calculation with all the electrons."}, "notes": ["A Bader charge is not an oxidation state: in a salt it's usually smaller, and in an alloy it also counts how the atoms share the space.", "Our own script averages the atoms' charges, and gives any maximum of the density on a bond between two like atoms of a non-metal or metalloid to those atoms.", "Electrons between the atoms, as in an electride, count as an atom's unless the density has a maximum there."], "caution": "The crystal's structure or ground state is in some doubt; see the notes after the results.", "values": {"mean_charges_e": {"La": 1.6, "Ge": -1.81, "Si": -1.83, "Se": -1.37}, "mean_basin_volumes_Å3": {"La": 23.8, "Ge": 36.4, "Si": 36.3, "Se": 34.8}}, "structure": {"cell": {"a": 8.75, "b": 8.76, "c": 12.385}, "sites": [["La", "8h", 0, 0.007, 0.2469], ["La", "8i", 0.2436, 0.25, 0.0037], ["Ge", "4a", 0, 0, 0], ["Si", "4c", 0.25, 0.25, 0.25], ["Se", "4b", 0, 0, 0.5], ["Se", "4d", 0.25, 0.25, 0.75]], "relaxed_in": "r²SCAN+rVV10", "starting_structure": "a calculated one from the Alexandria database"}, "ground_state": {"method": "r²SCAN+rVV10", "program": "our DFT code", "energy_above_hull_meV_per_atom": 43, "magnetic_order": "none"}, "notes_on_the_results": {"notes": ["The remaining notes are on the crystal's structure and ground state.", "The ground state's bands, in r²SCAN+rVV10, touch or overlap only slightly, and that functional can close a real gap."]}, "run_times": {"this_property": ["Our DFT code, r²SCAN+rVV10 single point with Bader charges (16 atoms, 192 k-points): 41 s on 16 vCPUs (Intel Xeon)."]}}